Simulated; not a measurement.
{"material": "amorphous Ni₆₀Hf₃₁Ta₉", "family": "amorphous metals", "design": {"base": "Ni", "second": "Hf", "second_percent": 31, "third": "Ta", "third_percent": 9, "fourth": null, "fourth_percent": 0}, "nominal_atomic_percent": {"Hf": 31.0, "Ni": 60.0, "Ta": 9.0}, "method": "One cell of this glass, which learned potentials quenched from the melt and DFT then relaxed. One cell's values scatter about the glass's. So fast a quench leaves more disorder than a real glass has, and the composition may really crystallise or unmix. VASP then calculated the cells in r²SCAN at one k-point, without spin. A cell counts as relaxed if no force is over 0.15 eV/Å. For the moduli, our DFT code relaxed the atoms of this cell further, to a tolerance of 0.01 eV/Å, in r²SCAN at one k-point, at VASP's volume and with spin treated as in VASP. No atom moved by more than 0.04 Å. Our DFT code then relaxed the atoms again under each of six strains, at ±1%. A cell gives no moduli if an atom then moves by over 0.15 Å. One k-point is coarse for a metal, so a finer mesh could move the moduli either way. The moduli are Voigt's averages, an upper bound. Neighbours are counted within the mean of their solid-angle shells, and their means are over the atoms. The mean bond length averages each kind of bond's median. The formation energy is from the elements' crystals and molecules, whose runs had their own cutoff and k-meshes, with no correction.", "check_against_measurements": {"summary": "Against measurements on amorphous metals, this method's mean error, and its root-mean-square error in a change, were: density 3% high and 9% (31 cases); Young's modulus 9% low and 17% (58 cases, and 2 with no value). Over amorphous materials of all sorts, they were 1% high and 2% for 50 bond lengths, and 1% high and 13% for 53 coordination numbers. No formation energy or thermal conductivity was compared. Magnetisations were compared almost only for alloys rich in Fe, Co and Ni. The spins start parallel, so a dilute alloy can keep a moment here and really be no ferromagnet, as Co₄₅Y₅₅ did, with 0.12 T. Moduli for which DFT relaxed the atoms under strain, as here, weren't compared with measurements. In those that were, a learned potential proposed how the atoms shift, which relaxes them less fully, and so gives stiffer values. So this record's method is probably further below measured moduli, on average, than that comparison shows.", "properties": {"density": {"bar": "missed, with an error in a change of 9%, against a bar of 5.5% and 80% for predicting no change", "least_change_taken_as_resolved": "10%"}, "Young's modulus": {"bar": "unchecked", "least_change_taken_as_resolved": "22%"}}}, "known_limit": "The mean bond length averages each kind of bond's median length, by their numbers. So it isn't a true mean, and can't show a tail of long bonds.", "atoms_in_the_cell": {"Hf": 30, "Ni": 58, "Ta": 8}, "density_g_per_cm3": 12.253, "youngs_modulus_gpa": 117.819, "mean_coordination": 12.042, "mean_bond_length_angstrom": 2.732, "formation_energy_ev_per_atom": -0.34, "bulk_modulus_gpa": 176.447, "shear_modulus_gpa": 42.42, "failures": [], "structure_from_the_learned_potential": {"cubic_cell_side_angstrom": 11.114, "positions_angstrom": {"Hf": [[4.356, 5.344, 6.289], [2.242, 4.511, 3.358], [3.796, 3.165, 10.441], [8.192, 5.495, 9.376], [0.53, 1.187, 1.703], [2.18, 0.702, 9.76], [10.546, 10.146, 10.537], [10.805, 10.108, 4.163], [9.386, 6.048, 6.344], [10.749, 7.434, 8.931], [4.935, 10.523, 2.179], [6.784, 1.767, 10.311], [2.761, 7.795, 7.619], [7.742, 9.96, 3.605], [1.349, 5.015, 6.926], [0.598, 10.13, 7.385], [8.563, 2.209, 2.28], [10.055, 3.127, 7.267], [1.021, 7.615, 3.292], [8.858, 0.305, 8.295], [1.794, 1.05, 4.896], [9.596, 8.129, 1.692], [5.148, 7.194, 1.361], [6.44, 10.611, 6.279], [9.043, 5.357, 2.667], [5.453, 2.611, 1.86], [1.66, 5.538, 10.662], [4.953, 8.255, 5.056], [5.171, 2.235, 5.722], [3.571, 10.866, 7.074]], "Ni": [[8.026, 4.004, 0.537], [3.443, 8.555, 3.123], [2.884, 3.264, 5.456], [6.73, 6.312, 7.201], [3.976, 4.748, 1.394], [0.585, 7.559, 5.998], [7.512, 8.137, 5.667], [7.074, 0.363, 1.309], [10.655, 4.932, 8.892], [7.04, 3.338, 3.994], [0.522, 9.759, 1.729], [8.582, 8.04, 10.414], [8.69, 2.959, 9.286], [3.314, 7.48, 10.333], [10.358, 1.52, 3.948], [1.538, 1.822, 7.311], [0.402, 5.597, 1.796], [7.541, 6.479, 0.712], [2.234, 9.412, 5.252], [7.233, 9.025, 1.294], [0.782, 7.766, 0.363], [1.552, 9.111, 9.547], [10.922, 1.512, 9.202], [9.973, 6.042, 0.015], [9.322, 1.324, 11.039], [7.27, 7.402, 3.102], [6.23, 10.726, 8.753], [3.288, 5.388, 8.721], [6.301, 0.947, 3.77], [9.778, 8.507, 6.837], [7.523, 3.991, 6.48], [5.339, 8.538, 7.604], [0.458, 3.216, 5.222], [0.06, 5.516, 4.473], [3.05, 1.153, 1.158], [5.899, 4.641, 10.866], [4.738, 4.0, 3.938], [2.351, 10.671, 2.974], [9.318, 3.808, 4.688], [10.923, 3.509, 2.781], [4.697, 0.373, 10.766], [1.452, 3.382, 9.289], [6.347, 5.039, 2.275], [3.668, 1.799, 3.42], [4.427, 6.25, 3.556], [7.052, 1.837, 7.591], [1.745, 3.377, 1.007], [2.661, 6.799, 5.097], [2.675, 6.773, 1.643], [4.255, 10.828, 4.668], [4.787, 1.468, 8.522], [9.55, 7.73, 4.297], [9.365, 10.784, 1.771], [8.903, 10.296, 5.885], [3.467, 3.253, 7.752], [10.588, 0.913, 6.238], [3.805, 9.73, 9.234], [8.007, 10.375, 10.526]], "Ta": [[6.802, 5.681, 4.719], [10.497, 3.555, 11.097], [5.86, 3.898, 8.358], [8.217, 1.602, 5.349], [2.774, 9.397, 0.674], [7.777, 8.458, 8.233], [5.365, 6.573, 9.335], [5.777, 9.14, 10.494]]}}, "structure_relaxed_by_dft": {"cubic_cell_side_angstrom": 11.142, "positions_angstrom": {"Hf": [[4.327, 5.301, 6.243], [2.262, 4.631, 3.474], [3.78, 3.142, 10.488], [8.247, 5.441, 9.357], [0.556, 1.171, 1.69], [2.143, 0.673, 9.796], [10.551, 10.162, 10.495], [10.723, 10.302, 4.066], [9.435, 6.129, 6.278], [10.783, 7.424, 8.971], [4.868, 10.615, 2.147], [6.82, 1.769, 10.3], [2.763, 7.791, 7.692], [7.66, 9.916, 3.576], [1.344, 5.023, 7.01], [0.612, 10.143, 7.347], [8.619, 2.13, 2.258], [9.951, 3.175, 7.244], [1.108, 7.77, 3.352], [8.859, 0.269, 8.245], [1.791, 1.023, 4.909], [9.661, 8.095, 1.684], [5.16, 7.226, 1.408], [6.464, 10.626, 6.303], [9.054, 5.326, 2.641], [5.504, 2.626, 1.834], [1.668, 5.556, 10.676], [4.956, 8.218, 5.207], [5.199, 2.213, 5.714], [3.578, 10.856, 7.084]], "Ni": [[8.045, 4.014, 0.552], [3.541, 8.538, 3.165], [2.865, 3.212, 5.481], [6.665, 6.335, 7.185], [3.997, 4.746, 1.434], [0.585, 7.58, 6.124], [7.557, 8.106, 5.639], [7.043, 0.338, 1.263], [10.719, 4.876, 8.948], [7.088, 3.298, 3.949], [0.448, 9.794, 1.694], [8.584, 8.044, 10.432], [8.804, 2.923, 9.395], [3.35, 7.523, 10.336], [10.474, 1.687, 4.011], [1.556, 1.828, 7.333], [0.391, 5.707, 1.824], [7.479, 6.524, 0.619], [2.28, 9.443, 5.308], [7.29, 9.013, 1.262], [0.789, 7.782, 0.335], [1.568, 9.148, 9.561], [10.95, 1.515, 9.128], [10.008, 6.035, 11.118], [9.419, 1.283, 11.052], [7.337, 7.372, 3.074], [6.222, 10.8, 8.765], [3.385, 5.385, 8.808], [6.329, 0.947, 3.733], [9.79, 8.592, 6.942], [7.482, 4.014, 6.456], [5.306, 8.595, 7.721], [0.471, 3.311, 5.293], [0.062, 5.61, 4.465], [3.086, 1.236, 1.192], [5.923, 4.593, 10.891], [4.754, 3.981, 3.922], [2.297, 10.598, 3.017], [9.341, 3.88, 4.705], [10.978, 3.579, 2.801], [4.714, 0.424, 10.823], [1.478, 3.342, 9.368], [6.376, 5.037, 2.245], [3.704, 1.758, 3.452], [4.406, 6.256, 3.599], [7.098, 1.874, 7.584], [1.769, 3.45, 1.089], [2.631, 6.849, 5.168], [2.662, 6.794, 1.627], [4.303, 10.804, 4.674], [4.798, 1.493, 8.538], [9.624, 7.866, 4.294], [9.292, 10.699, 1.646], [8.894, 10.231, 5.8], [3.46, 3.268, 7.771], [10.588, 0.925, 6.281], [3.804, 9.843, 9.303], [8.022, 10.404, 10.517]], "Ta": [[6.804, 5.662, 4.701], [10.546, 3.58, 0.081], [5.846, 3.924, 8.378], [8.266, 1.566, 5.31], [2.727, 9.371, 0.746], [7.768, 8.421, 8.257], [5.49, 6.611, 9.463], [5.789, 9.192, 10.53]]}}, "run_times": ["melt and quench on the learned potential PET-MAD-S 1.6, 5 runs (96 to 102 atoms): 3,727 to 4,488 s each on 4 vCPUs (AMD EPYC, Intel Xeon).", "tight r²SCAN relaxation in our DFT code, 6 runs (96 to 102 atoms): 56 to 134 s each on 16 vCPUs (AMD EPYC, Intel Xeon).", "r²SCAN relaxations in our DFT code at a strain of each sign, 22 runs (96 to 102 atoms): 78 to 469 s each on 16 vCPUs (AMD EPYC, Intel Xeon)."]}